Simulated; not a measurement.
{"material": "amorphous Ge₃₅Sb₈Se₅₇", "nominal_atomic_percent": {"Ge": 35.0, "Sb": 8.0, "Se": 57.0}, "how_its_cells_were_made": "A learned potential (a NEP) cooled 6 melts of about 100 atoms (starting temperature 1200 K) at 0.7 K/ps, under 0.3 GPa, and another, PET-MAD, annealed them. VASP, in r²SCAN+rVV10 without spin, then relaxed each glass's atoms and volume at 0 K. The melts were cooled under a load, which was chosen to bring six trial glasses near their measured densities. So fast a quench leaves more disorder than a real glass has, and the composition may really crystallise or unmix.", "cell": "Number 1 of 6. One cell's values scatter about the glass's.", "atoms_in_the_cell": {"Ge": 35, "Sb": 8, "Se": 57}, "structure": {"method": "A learned potential's quench, last relaxed in r²SCAN+rVV10 by our DFT code.", "cubic_cell_side_angstrom": 14.078, "positions_angstrom": {"Ge": [[5.54, 7.71, 11.51], [10.17, 3.39, 6.36], [1.54, 2.81, 13.78], [12.13, 11.7, 6.47], [0.05, 5.68, 13.82], [2.45, 7.15, 5.67], [12.52, 7.02, 9.2], [8.14, 5.89, 2.35], [6.55, 9.18, 6.33], [11.01, 3.55, 0.39], [10.69, 13.59, 2.7], [6.61, 8.04, 8.56], [5.32, 5.17, 8.96], [8.45, 12.34, 6.34], [6.1, 11.86, 9.65], [8.93, 2.34, 12.02], [4.92, 8.47, 2.91], [11.92, 12.42, 13.01], [6.4, 5.33, 12.27], [14.0, 8.97, 12.42], [3.88, 1.67, 3.5], [2.73, 4.82, 6.49], [2.69, 4.83, 2.73], [12.51, 1.77, 4.17], [10.07, 5.49, 3.83], [3.36, 13.75, 0.5], [6.94, 1.0, 4.53], [8.03, 8.84, 4.21], [13.55, 4.04, 7.85], [5.0, 1.34, 11.33], [12.99, 7.46, 6.77], [11.25, 7.74, 0.88], [3.45, 10.8, 11.97], [7.82, 1.14, 8.54], [11.34, 8.64, 5.03]], "Sb": [[1.15, 12.43, 1.59], [13.62, 1.56, 10.83], [0.65, 12.05, 9.54], [10.56, 10.25, 9.63], [3.9, 12.2, 4.0], [1.6, 1.02, 7.41], [8.42, 12.09, 0.59], [6.99, 3.68, 1.3]], "Se": [[6.09, 11.44, 7.12], [0.4, 7.45, 10.68], [0.72, 7.88, 0.34], [4.66, 0.51, 5.56], [0.39, 4.03, 1.53], [12.48, 13.3, 10.46], [8.76, 7.62, 0.86], [13.34, 5.2, 5.84], [10.89, 14.06, 5.01], [12.08, 4.68, 9.56], [4.18, 8.85, 13.08], [11.09, 1.69, 12.74], [1.74, 4.26, 8.6], [5.57, 0.55, 8.99], [10.23, 3.08, 3.8], [11.84, 5.69, 13.24], [7.58, 5.9, 9.01], [2.09, 3.37, 4.72], [12.92, 10.41, 4.55], [7.17, 9.32, 10.51], [5.22, 5.37, 0.35], [6.56, 6.72, 3.98], [11.99, 6.67, 3.05], [3.72, 10.88, 9.63], [9.74, 10.24, 6.97], [5.0, 4.27, 6.83], [7.75, 2.43, 6.54], [3.73, 2.1, 0.2], [12.92, 10.13, 8.54], [5.94, 3.26, 3.74], [9.15, 13.3, 8.51], [4.63, 12.73, 12.75], [5.15, 13.62, 2.13], [4.3, 7.4, 9.22], [8.94, 4.44, 13.15], [7.12, 0.97, 12.63], [9.56, 12.29, 12.34], [4.64, 4.02, 10.9], [1.73, 7.0, 3.45], [12.58, 0.69, 1.93], [10.37, 7.69, 9.92], [2.82, 10.57, 2.03], [1.17, 11.05, 12.59], [0.43, 0.83, 13.2], [4.19, 8.86, 5.43], [6.51, 10.4, 3.08], [8.78, 0.4, 1.61], [1.68, 13.65, 3.8], [1.92, 0.56, 9.99], [0.87, 12.62, 6.99], [11.84, 9.93, 12.43], [10.49, 11.31, 2.04], [1.13, 8.4, 7.13], [13.14, 1.7, 7.63], [8.83, 2.91, 9.73], [9.54, 5.81, 6.09], [1.42, 4.58, 12.2]]}}, "density": {"method": "The volume that VASP's r²SCAN+rVV10 gave after the learned potential's quench.", "known_error": "It was about 4% under the measured density in 32 chalcogenide glasses and films.", "g_per_cm3": 4.77}, "thermal_conductivity": {"method": "Calculated by the harmonic theory of Allen and Feldman, in r²SCAN+rVV10 without spin, by our plane-wave PAW DFT code. That relaxed the cell's atoms again at its volume, to 0.003 eV/Å, and found its force constants by perturbation theory, at 300 eV and Γ. They were interpolated to 4×4×4 wavevectors, with the long-ranged forces of the Born charges. A mode's diffusivity sums its couplings to the others by the heat flux, and we gave that sum's delta function a Gaussian's standard deviation of 0.39 meV, which is four spacings of the lower half of the modes. The modes have Bose–Einstein statistics, and the structure is frozen at every temperature. Anharmonicity, the long free paths of sound waves, any electrons' heat and a film's interfaces are left out.", "known_error": "It usually reads low, and it failed its check on changes. For about 35 chalcogenide glasses and films at room temperature, it gave a median of about 0.75 of the measured value, and 0.6 to 1.15 for eight in ten. Most bulk selenides read about 0.7, as did Ge₂Sb₂Te₅, the best-measured film, while one laboratory's films and two Te-rich glasses mostly read high. It followed the changes among bulk Ge–Ga–Se glasses, but among like tellurides it did worse than assuming none. Other temperatures are unchecked, and many such glasses soften or crystallise below 600 K.", "at_300_k_w_per_m_k": 0.173, "along_x_y_and_z_at_300_k_w_per_m_k": [0.148, 0.197, 0.174], "by_temperature_w_per_m_k": {"100 K": 0.154, "150 K": 0.165, "200 K": 0.169, "250 K": 0.172, "300 K": 0.173, "400 K": 0.174, "500 K": 0.175, "600 K": 0.175}}, "dielectric_response": {"method": "Perturbation theory in r²SCAN+rVV10 by our DFT code, on one shifted k-point, with the ions' part from the harmonic modes at Γ. One soft mode can dominate that part in a cell.", "known_error": "These weren't checked against measurements, and defect levels in a quenched cell's gap can inflate them. In 99 chalcogenide cells the electronic constant was a median 6% above that of a method in VASP, and the static one 9%.", "electronic_dielectric_constant": 9.42, "static_dielectric_constant": 19.2, "mean_born_charges_e": {"Ge": 2.3, "Sb": 3.12, "Se": -1.85}}, "run_times": ["r²SCAN+rVV10 relaxation, perturbation theory with a field and Allen–Feldman sums in our DFT code (100 atoms): 1,103 s on 16 vCPUs (AMD EPYC)."]}